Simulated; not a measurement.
{"formula": "NaFe2Cl6", "space_group": "C2", "property": "refractive index and optical absorption", "method": {"name": "r²SCAN+U+rVV10 by independent particles, moved to HSE06's gap, without excitons, local fields, phonons or spin–orbit coupling", "program": "dft", "known_error": "We have no test on magnets, and in our tests on 54 other crystals with direct gaps over 1.2 eV, it missed the refractive index measured below the gap by 3% on average."}, "notes": ["In a magnet one shift for all transitions is crude, and those within an ion's own shell, which colour many such crystals, are missing.", "The onsets share the error of HSE06's gap. In our tests on 44 magnetic insulators of 3d metals, HSE06 missed the measured gap, mostly an edge of absorption, by 0.7 eV on average, and was usually too wide.", "Coordinates of k are in the reciprocal axes of the conventional cell.", "The remaining notes are on the crystal's structure and ground state.", "In our tests on five chlorides and bromides, the gap in r²SCAN with a U was up to 1.5 eV too narrow.", "r²SCAN+U+rVV10 can choose the wrong magnetic order, or give one to a crystal that really has none.", "With a U, an order of the d orbitals can distort a crystal far more than it really does."], "caution": "Some of these results are doubtful; see the notes after them.", "values": {"refractive_index_at_long_wavelengths": 1.8, "electronic_permittivity": 3.25, "refractive_index_at_589_nm": 1.87, "refractive_index_at_589_nm_by_polarisation": {"at 4° from a": 1.82, "along b": 1.88, "nearly perpendicular to the ab plane": 1.9}, "birefringence_at_long_wavelengths": 0.041, "birefringence_at_589_nm": 0.083, "abbe_number": null, "onset_of_direct_absorption_at_1_per_μm_eV": 2.64, "onset_above_band_gap_eV": 0.82, "onset_of_direct_absorption_at_10_per_μm_eV": 3.3, "direct_absorption_at_589_nm_per_μm": 0.55, "efficiency_of_an_ideal_solar_cell_0.5_μm_thick_by_direct_absorption_percent": 9.3}, "structure": {"cell": {"a": 12.719, "b": 11.504, "c": 6.485, "beta": 100.41}, "sites": [["Na", "2a", 0, 0, 0], ["Na", "2b", 0, 0.2057, 0.5], ["Fe", "4c", 0.1943, 0.5188, 0.5404], ["Fe", "4c", 0.2032, 0.6983, 0.031], ["Cl", "4c", 0.1172, 0.1849, 0.8862], ["Cl", "4c", 0.1168, 0.8413, 0.8436], ["Cl", "4c", 0.1295, 0.019, 0.3956], ["Cl", "4c", 0.1321, 0.3655, 0.3616], ["Cl", "4c", 0.1336, 0.6762, 0.3531], ["Cl", "4c", 0.1356, 0.5221, 0.8465]], "relaxed_in": "r²SCAN+U+rVV10 (U = 2.5 eV on Fe)", "starting_structure": "a calculated one from the Alexandria database"}, "ground_state": {"method": "r²SCAN+U+rVV10", "program": "dft", "energy_above_hull_meV_per_atom": 71, "magnetic_order": "antiferromagnetic", "kind_of_order_is_decided_in_this_method": false}, "notes_on_the_results": {"notes": ["Every transition is moved up by 0.52 eV, which makes the least direct gap 1.89 eV, as in HSE06. The band gap in HSE06 is 1.82 eV, and without phonons nothing is absorbed between the two.", "The transition across r²SCAN+U+rVV10's least direct gap, at the zone-boundary point k = (0.5, 0.5, −0.5), is forbidden or nearly so: its Kane energy 2|p|²/m is under 0.01 eV. No transition at that point up to 3.0 eV higher has a mean Kane energy of 1 eV.", "Direct absorption that is under 1 per μm, but can still matter in a thick piece, begins at the least direct gap of 1.89 eV.", "Some polarisation reaches 1 per μm at 1.89 eV, and each has done so by 2.66 eV. But they don't all reach it at once until 2.84 eV.", "Up to 9 eV, the mean ε₂, smoothed by 0.1 eV, has peaks of 1.9 at 3.7 eV, 1.5 at 5.6 eV, 1.3 at 6.3 eV and 1.4 at 7.0 eV.", "Light of 589 nm lies above the direct gap, so the index there is the real part of a complex one, which we haven't tested and which can change fast with the wavelength. The mean index rises by 0.1054 from 656 to 486 nm, for an Abbe number of 8.2, which doesn't count, since the crystal absorbs at or near those wavelengths.", "Sunlight (AM1.5G) offers 19.1 mA/cm² above the band gap of 1.82 eV, of which a film 500 nm thick on a mirror, with no reflection at its front, absorbs 6.8 by direct transitions. With only the radiative loss of a perfect absorber with that gap, a film's efficiency would be 9.3%.", "The remaining notes are on the crystal's structure and ground state.", "The crystal's relaxation began in space group C2/c with 18 atoms in the primitive cell, and didn't keep that symmetry.", "The magnetic order is undecided, since the lowest states are too close to rank with confidence."]}, "run_times": {"this_property": ["HSE06 single point with band energies (18 atoms, 16 k-points, bands at 1 k-point, spin-polarised): 66 s on 32 vCPUs (AMD EPYC).", "r²SCAN+U+rVV10 single point with independent-particle optics (18 atoms, 96 k-points, 48-point k-mesh for the optics, 188 bands, k·p interpolation between the k-points, spin-polarised): 2.0 min on 16 vCPUs (AMD EPYC).", "r²SCAN+U+rVV10 single point with independent-particle optics (18 atoms, 96 k-points, 1 k-point for the optics, 48 empty bands, spin-polarised): 3.1 min on 16 vCPUs (AMD EPYC).", "Together these used 2.0 vCPU-hours."]}}